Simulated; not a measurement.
{"formula": "Sr3W2N6", "space_group": "I4/mmm", "property": "surface energy and work function", "of": {"face": "(1 0 1)", "termination": "WN, with N at 0.37 Å beneath it as cut"}, "method": {"name": "r²SCAN on a slab", "program": "dft", "known_error": "In our r²SCAN tests, work functions were 0.2 eV too low on average and up to 0.7 (37 faces of 16 crystals), and five elements' mean surface energies within 21% of measurement; compounds' are untested."}, "notes": ["The surface stress is rough: in our test on one face of a metal, it went from 0.8 to 1.9 N/m with the mesh and the thickness.", "The cut breaks 19.0 Sr–N (2.67 to 2.83 Å) and 4.8 W–N (2.01 Å) bonds per nm², for the two new faces together.", "The slab is bare and stoichiometric. A learned potential (PET-OMat) chose its cut and starting positions, from which r²SCAN relaxed it. A reconstruction may have been missed, and no other thickness was tried.", "The values leave out spin–orbit coupling."], "caution": "Some of these results are doubtful; see the notes after them.", "values": {"surface_energy_J_per_m2": 1.0, "work_function_eV": null, "tensile_surface_stress_averaged_over_directions_N_per_m": 3.4, "outer_atoms_move_out_from_slab_middle_A": {"W": -0.07, "N": 0.32}}, "structure": {"cell": {"a": 3.948, "c": 20.959}, "sites": [["Sr", "2a", 0, 0, 0], ["Sr", "4e", 0, 0, 0.1828], ["W", "4e", 0, 0, 0.3955], ["N", "4e", 0, 0, 0.3091], ["N", "8g", 0, 0.5, 0.0861]], "relaxed_in": "r²SCAN", "starting_structure": "a guess, made by putting other elements into another crystal's structure, and relaxing or resizing it with learned potentials", "slab": {"atoms": 33, "thickness_A": 11.6, "surface_cell": {"a": 3.95, "b": 10.84, "gamma": 100.5}}}, "ground_state": {"method": "r²SCAN", "program": "dft", "energy_above_hull_meV_per_atom": 0, "magnetic_order": "none"}, "notes_on_the_results": {"notes": ["The crystal has next to no gap, but the slab has one of 0.69 eV, and its Fermi level is taken at the middle of that. So its levels are unreliable, and aren't given as values.", "The remaining notes are on the crystal's structure and ground state.", "The crystal's relaxation began in space group Fmm2 with 11 atoms in the primitive cell, and ended within 0.03 Å of the higher symmetry of space group I4/mmm."]}, "run_times": {"this_property": ["The learned potential PET-OMat, first guess at the structure, which DFT may not use (11 atoms): 7 s on 4 vCPUs (AMD EPYC).", "The learned potential PET-OMat, screening and relaxations of candidate slabs, 3 runs (at most 112 atoms): from 87 s (1 face) to 5.7 min (13 faces) on 16 vCPUs (AMD EPYC), summing to 8.9 min.", "r²SCAN relaxation in a fixed cell, 3 runs (cell with vacuum): from 18 s (11 atoms, 100 k-points, 5 steps) to 2.1 min (33 atoms, 40 k-points, 7 steps) on 16 vCPUs (Intel Xeon), summing to 3.9 min.", "r²SCAN single point (11 atoms, 196 k-points, cell with vacuum): 48 s on 4 vCPUs (Intel Xeon).", "r²SCAN single point, 5 runs: from 15 s (11 atoms, 1,372 k-points) to 1.8 min (33 atoms, 70 k-points, cell with vacuum) on 16 vCPUs, summing to 5.2 min.", "r²SCAN single point with band energies (33 atoms, 70 k-points, bands at 26 k-points, cell with vacuum): 55 s on 16 vCPUs (AMD EPYC).", "Together these used 5.1 vCPU-hours.", "These runs were for 3 cuts of its faces together."]}}